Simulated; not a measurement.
{"formula": "ZnMnF6", "space_group": "R-3", "property": "band gap", "method": {"name": "HSE06, without phonons or spin–orbit coupling", "program": "dft", "known_error": "In our tests on 44 magnetic insulators of 3d metals, HSE06 missed the measured gap, mostly an edge of absorption, by 0.7 eV on average, and was usually too wide."}, "notes": ["Excitations within a partly filled d shell can absorb light far below this gap.", "Coordinates of k are in the reciprocal axes of the conventional cell.", "The remaining notes are on the crystal's structure and ground state.", "r²SCAN+U can choose the wrong magnetic order, or give one to a crystal that really has none."], "structure": {"cell": {"a": 4.939, "c": 13.283}, "sites": [["Zn", "3a", 0, 0, 0], ["Mn", "3b", 0, 0, 0.5], ["F", "18f", 0.0207, 0.3823, 0.2457]], "relaxed_in": "r²SCAN+U (U = 1.7 eV on Mn)", "starting_structure": "a calculated one from the Materials Project"}, "values": {"band_gap_eV": 4.82, "gap_type": "direct", "valence_top_at": "zone-boundary point k = (0, 0.5, 1)", "conduction_bottom_at": "zone-boundary point k = (0, 0.5, 1)", "least_direct_gap_eV": 4.82, "sizes_of_the_largest_moments_within_atomic_spheres_μB": {"Mn": 2.54}}, "ground_state": {"method": "r²SCAN+U", "program": "dft", "energy_above_hull_meV_per_atom": 0, "band_gap_eV": 3.18, "magnetic_order": "ferromagnetic"}, "notes_on_the_results": {"notes": ["Both edges belong to the majority spin."]}, "run_times": {"this_property": ["HSE06 single point with band energies (8 atoms, 4×4×4 k-mesh, bands at 1 k-point, spin-polarised): 13 s on 16 vCPUs (AMD EPYC)."]}}